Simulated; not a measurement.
{"formula": "La2NiPd4As3", "space_group": "P-4m2", "property": "plasma frequency and Fermi velocity", "method": {"name": "r²SCAN", "program": "The DFT code and BoltzTraP2 26.3.1", "known_error": "In our tests on 28 metals, its plasma frequencies missed the measured ones by 13% in the median and were mostly too high, most of all in the magnets Fe and FeSn, at 1.7 and 2.6 times the measured."}, "notes": ["BoltzTraP2 interpolated the bands from 952 irreducible k-points. The sums over the Fermi surface are at 300 K, without spin–orbit coupling. The plasma frequency is Drude's, unscreened. All electrons are taken to have one mean free path λ, which isn't calculated. Correlations that make electrons heavier are left out.", "These are the figures of the magnetic order that is given, and can change much with that order.", "The remaining notes are on the crystal's structure and ground state.", "r²SCAN can give a metal moments that are too large, or that the real one lacks, and can choose the wrong order."], "caution": "The crystal's structure or ground state is in some doubt; see the notes after the results.", "structure": {"cell": {"a": 4.367, "c": 9.99}, "sites": [["La", "2g", 0, 0.5, 0.2484], ["Ni", "1a", 0, 0, 0], ["Pd", "1c", 0.5, 0.5, 0.5], ["Pd", "1d", 0, 0, 0.5], ["Pd", "2g", 0, 0.5, 0.8834], ["As", "1b", 0.5, 0.5, 0], ["As", "2g", 0, 0.5, 0.6362]], "relaxed_in": "r²SCAN", "starting_structure": "a calculated one from the Alexandria database"}, "values": {"plasma_frequency_eV": 2.61, "rms_fermi_velocity_1e5_m_per_s": 3.13, "resistivity_times_mean_free_path_1e-16_ohm_m2": 25.6, "lowest_plasma_frequency_eV": 1.47, "highest_plasma_frequency_eV": 3.02, "resistivity_times_mean_free_path_along_best_axis_1e-16_ohm_m2": 19.4, "resistivity_times_mean_free_path_along_worst_axis_1e-16_ohm_m2": 69.9}, "ground_state": {"method": "r²SCAN", "program": "dft", "energy_above_hull_meV_per_atom": 86, "magnetic_order": "antiferromagnetic", "kind_of_order_is_decided_in_this_method": false}, "notes_on_the_results": {"notes": ["The plasma frequency is 3.02 eV in the ab plane and 1.47 along c, with a root mean square of 2.61. On their own k-mesh, these sums have 0.51 states per eV and atom at the Fermi level.", "The resistivity times λ is 19.4 × 10⁻¹⁶ Ω m² in the ab plane and 69.9 along c, with a harmonic mean of 25.6.", "The remaining notes are on the crystal's structure and ground state.", "The magnetic order is undecided, since the lowest states are too close to rank with confidence."]}, "run_times": {"this_property": ["r²SCAN single point with band energies, 12 runs (20 atoms, 256 k-points, spin-polarised): from 2.0 min (bands at 40 k-points) to 7.6 min (bands at 320 k-points) on 16 vCPUs (Intel Xeon), summing to 66 min.", "BoltzTraP2, band interpolation and Boltzmann transport, 5 runs (20 atoms, 24 bands): from 6 s (40 irreducible k-points) to 13 s (952 irreducible k-points) on 4 vCPUs, summing to 38 s.", "Together these used 18 vCPU-hours."]}}